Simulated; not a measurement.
{"property": "binding of a point defect to a dislocation", "host": "AlSb", "host_structure": "zinc-blende", "dislocation": "30° Shockley partial", "burgers_vector": "1/6⟨112⟩, 2.52 Å long", "line": "⟨110⟩", "glide_plane": "{111}", "core": "Sb core", "form": "glide set, with its core atoms paired along the line", "defect": "As in place of Sb", "series": ["Substitutes for Sb, and its vacancy, at the 30° Shockley partial (Sb core) in AlSb, by defect", "As in place of Sb at the dislocations of AlSb, by dislocation"], "definition": "The defect's energy in the perfect crystal less that at its best place found at the core, each over the same cell without it, so that a positive value means attraction. The defect is defined by the atoms added and removed, and may take any shape. The main value has the Fermi level at the middle of each method's own gap, and on each side the charge that HSE06 makes stable there, among those found. The cores' own bands keep their filling.", "cell": "A periodic cell of 576 atoms, 17.5 Å long along the line, has two straight dislocations of opposite sign, joined by a ribbon of intrinsic stacking fault. Each lies 21 Å from the nearest other, and the cell was strained to cancel its mean stress, except along the line. The two cores are chemically unlike, and can carry opposite charges, which shifts each one's electrostatic potential. One dislocation takes the defect.", "method": "Plane-wave PAW DFT in our DFT code, at 0 K, with no vibrations or spin–orbit coupling. Every run has a cutoff of 330 eV (the middle of its fade, and below the program's default for many elements), with our DFT code's larger frozen core for Sb, and Gaussian smearing of 0.01 eV. r²SCAN relaxed the structures, at its own lattice. The values in HSE06 and a dielectric-dependent r²SCAN hybrid (9.7% exact exchange, which is 1/ε∞ in r²SCAN) are single points on those. Each supercell's energy follows our DFT code's search for lower electronic states, magnetic ones included. The reference is a perfect supercell of 576 atoms with the same length along the line. Forces are under 0.02 eV/Å, at the k-point (¼, ¼, ¼). Charged cells have Kumagai and Oba's correction, with r²SCAN's static permittivity (a mean of 11.6), and the two cells are aligned by the potential at the atoms farthest from the cores. A charge counts only where our own test finds its carriers bound to the defect, and not spread through the cell or along a core. A carrier that only a hybrid's own relaxation would trap is missed.", "search": "At the core the learned potential PET-MAD made 62 relaxations, from unlike sites and from random leaps. At each charge of the main search another learned potential relaxed 42 starts. DFT relaxed 26 structures: the lowest of those and some sites picked for their strain or bonding, and at other charges its own lowest and some with a bond opened. The perfect crystal was searched likewise, with 3 in DFT.", "known_errors": "This kind of calculation missed its small check against measurements. In Si, r²SCAN binds neutral O 44% and neutral B 90% more strongly than measured, and neutral Au 53% more weakly, though measurements average over sites. A weaker check of sites, mostly against images of nitride alloys, passed with 9 of 10: in eight cases in GaN, AlN and diamond (four from one experiment) r²SCAN puts the solute on the observed side of the core, as its size alone would, and in GaN it picks the dislocation that gathers more Al, but not the one that gathers more Mg. Binding energies in other hosts, and the charge levels, are unchecked. In 15 repeats, a cell with 1.8 times the atoms changed r²SCAN's binding by 0.025 eV (3%) on average, and by up to 0.08 eV (20%) for a charged dopant in GaAs. In 5, a longer line changed it by 0.016 eV (1%) on average. In 29 random cases, two searches from different seeds, one twice as wide and neither with exchanges of atoms, gave main values within 0.05 eV in 25. For a vacancy and an interstitial in SiC they differed by 0.6 and 0.7 eV (19 and 66%). In 6 cases the energy at some charge differed by over 0.1 eV, so the other charges and the levels are less sure. On 67 bindings in 14 semiconductors, r²SCAN in VASP differed by 0.024 eV (2%) on average, and at most by 0.18 eV (43%), for Cu in InP. That leaves out five in which VASP ended in another spin state, and those in which it gave no value. In 58 tests of r²SCAN, PBEsol and RPBE on small cells, these settings gave forces within 0.5% of those at 600 eV with the default cores.", "charge": {"at_the_core": 0, "in_the_perfect_crystal": 0}, "binding_energy_eV": {"r²SCAN": 0.2, "HSE06": 0.2, "dielectric-dependent r²SCAN hybrid": 0.21}, "agreement": "All find attraction. They span 0.01 eV, or 5% of their mean size.", "by_charge": {"+2": {"r²SCAN at the core": "leaves holes in a band", "r²SCAN in the perfect crystal": "leaves holes in a band"}, "0": {"r²SCAN at the core": "4 Al at 2.47–2.50 Å, 0.0 μB", "r²SCAN in the perfect crystal": "4 Al at 2.52 Å, 0.0 μB", "binding_eV": {"r²SCAN": 0.2, "HSE06": 0.2}}, "−1": {"r²SCAN at the core": "4 Al at 2.47–2.51 Å, 1.0 μB, but not stable while the clean core is neutral, so the core itself may hold these carriers", "r²SCAN in the perfect crystal": "not calculated"}, "−2": {"r²SCAN at the core": "4 Al at 2.47–2.51 Å, 0.0 μB, but not stable while the clean core is neutral, so the core itself may hold these carriers", "r²SCAN in the perfect crystal": "leaves electrons in a band"}, "−3": {"r²SCAN at the core": "4 Al at 2.46–2.52 Å, 1.0 μB, but not stable while the clean core is neutral, so the core itself may hold these carriers", "r²SCAN in the perfect crystal": "not calculated"}}, "charge_levels": {"about": "Transitions between the charges that count, in eV above the perfect crystal's valence edge, so with no shallow, hydrogen-like ones. HSE06 has only the charges that r²SCAN makes stable, or nearly so, in or near its gap, at the core or in the crystal. The core's are given only within the window in which the clean core stays neutral, as judged by the clean array's bands and by opening a bond to trap two carriers.", "r²SCAN": {"crystal's_gap": 1.52, "in_the_perfect_crystal": "none found", "window": [0.14, 0.78], "at_the_core": "none found", "binding_eV_with_the_Fermi_level_at_the_window's_ends": [0.2, 0.22]}, "HSE06": {"crystal's_gap": 1.79, "in_the_perfect_crystal": "none found", "window": [0.14, 1.01], "at_the_core": "none found", "binding_eV_with_the_Fermi_level_at_the_window's_ends": [0.2, 0.22]}}, "by_place": {"about": "r²SCAN's binding at each unlike place that it relaxed, with the charge 0 there and in the perfect crystal.", "columns": ["x from the core's middle (Å)", "y", "the clean site's volume (% over the crystal's)", "nearest atoms", "binding (eV)"], "rows": [[1.2, -4.6, -4.5, "4 Al at 2.47–2.50 Å", 0.2], [1.2, -4.6, 1.4, "4 Al at 2.47–2.51 Å", 0.18], [-2.7, -4.5, -2.5, "4 Al at 2.48–2.53 Å", 0.11], [3.6, -0.9, -3.8, "4 Al at 2.47–2.53 Å", 0.1], [10.7, 9.8, 0.0, "4 Al at 2.52 Å", 0.0, "between the dislocations"], [1.1, -4.4, 1.4, "4 Al at 2.50–2.55 Å", -0.04], [-0.1, -1.1, 8.3, "3 Al + 1 Sb at 2.48–2.78 Å", -0.22], [-0.2, -1.1, 7.6, "3 Al + 1 Sb at 2.48–2.77 Å", -0.22]]}, "structures_in_r²SCAN": {"about": "Of the main states. Atoms are given in Å from the guest, with z along the line, and at the core y normal to {111}. The crystal's nearest neighbours are 2.68 Å apart. A Löwdin charge depends on its basis, and suits only a comparison of the two places.", "clean_core": {"period_ang": 8.74, "in_8.74_ang_of_line": {"rings_of_3_4_5_or_7_atoms": {"5": 3}, "atoms_without_their_four_usual_neighbours": {"Sb bonded to 3 Al and 1 Sb": 2}}, "shortest_and_longest_bonds_ang": {"Al–Sb": [2.63, 2.77], "Sb–Sb": [2.93, 2.93]}, "least_and_greatest_bond_angle_deg": [92, 124]}, "at_the_core": {"ang_from_the_core's_middle": 4.8, "side": "the extra half-plane's (compressed)", "clean_site's_Voronoi_volume_percent_over_the_crystal's": -4.5, "clean_site's_neighbours": {"Al": 4}, "electron's_potential_energy_at_the_clean_site_over_the_far_atoms'_eV": -0.04, "nearest_atoms": "4 Al at 2.47–2.50 Å", "ang_off_its_site": 0.03, "host_atoms_that_moved_over_0.3_bonds": 0, "Lowdin_charge_e": -0.29, "moment_added_to_the_cell_muB": 0.0, "atoms": ["As 0.00 0.00 0.00", "Al -1.25 0.88 -1.93", "Al -0.02 -2.47 0.00", "Al 2.30 0.98 -0.19", "Al -1.22 0.88 2.00", "Sb -1.25 3.51 1.49", "Sb -1.32 3.52 -1.43", "Sb 3.63 0.18 1.98", "Sb 1.20 -3.37 2.18", "Sb 1.21 -3.37 -2.21", "Sb -2.53 -3.38 0.14", "Sb -3.79 0.10 -1.92", "Sb -0.11 0.22 -4.31", "Sb 3.64 0.18 -2.37", "Sb -0.11 0.21 4.35", "Sb 2.39 3.68 -0.37", "Sb -3.76 0.12 2.38"]}, "in_the_perfect_crystal": {"nearest_atoms": "4 Al at 2.52 Å", "ang_off_its_site": 0.0, "host_atoms_that_moved_over_0.3_bonds": 0, "Lowdin_charge_e": -0.29, "moment_added_to_the_cell_muB": 0.0, "relaxation_volume_from_the_cell's_pressure_ang3": -14.6, "atoms": ["As 0.00 0.00 0.00", "Al 0.00 -2.52 0.00", "Al 2.37 0.84 0.00", "Al -1.19 0.84 -2.06", "Al -1.19 0.84 2.06", "Sb -1.25 3.53 -2.16", "Sb -1.25 3.53 2.16", "Sb -3.74 0.00 2.16", "Sb -3.74 0.00 -2.16", "Sb 1.25 -3.53 2.16", "Sb 3.74 0.00 2.16", "Sb -2.49 -3.53 0.00", "Sb 2.50 3.53 0.00", "Sb 1.25 -3.53 -2.16", "Sb 3.74 0.00 -2.16", "Sb 0.00 0.00 -4.33", "Sb 0.00 0.00 4.33"]}}, "run_times": ["r²SCAN relaxation of the host alone in the dipole's cell, with a search for lower electronic states, in our DFT code (576 atoms): 37 s on one H100.", "a search of a defect's sites and shapes, with the learned potential PET-MAD, 2 runs (576 atoms): 162 to 179 s each on 16 vCPUs (AMD EPYC).", "r²SCAN relaxation of the defect in the dipole's cell, with a search for lower electronic states, in our DFT code, 26 runs (576 atoms): 38 to 136 s each on one H100.", "relaxations with a learned potential, and not DFT, 8 runs (576 atoms): 4 to 16 s each on one shared H100.", "r²SCAN relaxation of the host after the guest has left, in the dipole's cell, with a search for lower electronic states, in our DFT code, 4 runs (576 atoms): 36 to 77 s each on one H100.", "HSE06 single point of the defect in the dipole's cell, with a search for lower electronic states, in our DFT code, 3 runs (576 atoms): 75 to 78 s each on one H100.", "HSE06 single point of the host alone in the dipole's cell, with a search for lower electronic states, in our DFT code (576 atoms): 66 s on one H100.", "r²SCAN relaxation of carriers that the clean core traps, in the dipole's cell, with a search for lower electronic states, in our DFT code, 2 runs (576 atoms): 40 to 42 s each on one H100.", "HSE06 single point of carriers that the clean core traps, in the dipole's cell, with a search for lower electronic states, in our DFT code (576 atoms): 70 s on one H100.", "dielectric-dependent r²SCAN hybrid single point of the defect in the dipole's cell, with a search for lower electronic states, in our DFT code (576 atoms): 112 s on one H100.", "dielectric-dependent r²SCAN hybrid single point of the host alone in the dipole's cell, with a search for lower electronic states, in our DFT code (576 atoms): 89 s on one H100.", "r²SCAN relaxation of the host alone in the perfect supercell, with a search for lower electronic states, in our DFT code (576 atoms): 31 s on one H100.", "r²SCAN relaxation of the defect in the perfect supercell, with a search for lower electronic states, in our DFT code, 3 runs (576 atoms): 38 to 46 s each on one H100.", "HSE06 single point of the defect in the perfect supercell, with a search for lower electronic states, in our DFT code (576 atoms): 77 s on one H100.", "HSE06 single point of the host alone in the perfect supercell, with a search for lower electronic states, in our DFT code (576 atoms): 67 s on one H100.", "dielectric-dependent r²SCAN hybrid single point of the defect in the perfect supercell, with a search for lower electronic states, in our DFT code (576 atoms): 111 s on one H100.", "dielectric-dependent r²SCAN hybrid single point of the host alone in the perfect supercell, with a search for lower electronic states, in our DFT code (576 atoms): 93 s on one H100."]}